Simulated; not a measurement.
{"formula": "VCrRhIr", "space_group": "Pmmm", "property": "orbital make-up of the electronic states", "method": {"name": "r²SCAN, with Löwdin's projections of the states", "program": "our DFT code", "known_error": "In our tests on 61 crystals, our DFT code and VASP agreed within 0.05 eV on a centre and 1 point on a share nine times in ten, but another choice of orbitals often changes a share by 10 to 60% of itself, and typically moves a centre by 0.1 eV, or by 0.3 for an early metal's d and 0.7 for a metal's p."}, "notes": ["Our DFT code projects the states on free atoms' orbitals, made orthogonal by Löwdin's method, and our own script averages over energy, so counts and shares are approximate.", "A shell's centre is the mean energy of the middle 80% of its filled states, over all its element's atoms, and its marks are the means around their 10% and 90% points. Its count includes its share of the bonds, so a formally empty shell has one too.", "Energies are from the Fermi level, and states are counted down to −12 eV, or −17 for V 3d and Cr 3d. A shell may have gaps between its marks, so its centre is a mean and needn't be a level. Weight in a distant band can pull a mark far out, and the centre too.", "Densities of states are of both spins, and are converged to about 5%, except beside narrow peaks and in dips. Those at the Fermi level are averaged over about 0.1 eV, so beside a steep edge they take in its tail.", "The rest of the states lies in shells that aren't named, such as most elements' outer s, or in no orbital, as between the atoms. Most metals' empty p shells aren't projected on, so their neighbours' counts and shares take in part of that weight.", "These states are calculated without spin–orbit coupling, which would split Ir 5d.", "The remaining notes are on the crystal's structure and ground state.", "r²SCAN puts the magnetic metals Cr, Fe and Co too low in energy beside many of their compounds, so one that has been made can seem unstable, most of all where that element is among its competing phases.", "r²SCAN can give a metal moments that are too large, or that the real one lacks, and can choose the wrong order."], "values": {"filled_shells": {"V 3d": {"electrons_per_atom": 3.8, "centre_eV": -2.31, "lower_mark_eV": -5.0, "upper_mark_eV": -0.3}, "Cr 3d": {"electrons_per_atom": 4.9, "centre_eV": -2.28, "lower_mark_eV": -5.0, "upper_mark_eV": -0.6}, "Rh 4d": {"electrons_per_atom": 8.2, "centre_eV": -3.28, "lower_mark_eV": -5.3, "upper_mark_eV": -1.2}, "Ir 5d": {"electrons_per_atom": 7.9, "centre_eV": -3.52, "lower_mark_eV": -5.3, "upper_mark_eV": -1.2}}, "states_at_the_fermi_level_per_eV_per_atom": 0.64, "mean_states_per_eV_per_atom_in_ranges_from_the_fermi_level": {"−1.5 to 0 eV": 1.05, "−0.3 to 0 eV": 0.72, "0 to 0.3 eV": 0.78, "0 to 1.5 eV": 1.14}, "shares_at_the_fermi_level_percent": {"V 3d": 43, "Cr 3d": 24, "Rh 4d": 13, "Ir 5d": 11, "the rest": 10}, "states_at_the_fermi_level_per_eV_per_atom_of_its_element": {"V 3d": 1.09, "Cr 3d": 0.62, "Rh 4d": 0.32, "Ir 5d": 0.28}}, "structure": {"cell": {"a": 3.595, "b": 3.902, "c": 3.858}, "sites": [["V", "1a", 0, 0, 0], ["Cr", "1g", 0, 0.5, 0.5], ["Rh", "1f", 0.5, 0.5, 0], ["Ir", "1d", 0.5, 0, 0.5]], "relaxed_in": "r²SCAN", "starting_structure": "a calculated one from the Alexandria database"}, "ground_state": {"method": "r²SCAN", "program": "our DFT code", "energy_above_hull_meV_per_atom": 39, "magnetic_order": "antiferromagnetic"}, "notes_on_the_results": {"notes": ["Within 1.5 eV of the Fermi level the density of states, per eV and atom and averaged over about 0.1 eV, is highest (1.56) at +1.15 eV. Within 1.5 eV of the Fermi level it is lowest (0.64) at the Fermi level."]}, "run_times": {"this_property": ["Our DFT code, r²SCAN single point with density of states (8 atoms, 9×9×9 k-mesh, 17×17×17 k-mesh for the density of states, spin-polarised): 31 s on 16 vCPUs (AMD EPYC)."]}}